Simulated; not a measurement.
{"formula": "BP", "space_group": "F-43m", "property": "a dopant's or impurity's charge states, levels and formation energy", "of": {"defect": "Ge on B's site"}, "series": ["Guests on B's site in BP (F-43m)", "Ge on B's site in different crystals"], "results": {"r²SCAN": {"method": {"name": "r²SCAN supercell at one k-point, searched from several starting structures in PBEsol, corrected for its size, and set against HSE06's band edges, with the energies of the states that are stable or nearly so from a larger supercell of 128 atoms at four k-points", "program": "VASP 6.6.1 for the supercells and the alignment of the band edges, and our DFT code for the host's permittivities, gap in HSE06 and competing phases, with our own scripts for the search, the relaxations and the size correction", "known_error": "As it's run here, 16 levels of single donors were 0.12 eV from measured ones on average, or 39% of their mean depth. It gave no value for 4 more, which may be the harder ones. The tests of the method as it's run here weren't blind: the calculation, and our rules for which values count, were refined after results on those cases had been seen, though nothing was fitted to them. With earlier builds and no larger supercell, a blind test missed our pass mark on 20 donors, whose depths were 0.15 eV from measured ones on average (75% of the mean depth). Formation energies were checked only for 8 interstitial 3d metals in Si, and were 0.43 eV (16%) from measured ones on average, and mostly too low.", "formation_energies": "They are VASP's, all lowered by 0.05 eV, which is our DFT code's difference from it on single points at a charge of +1, each with its own elements. That is because VASP's PAW files here are lighter."}, "values": {"host_band_gap_in_HSE06_eV": 1.96, "stable_charges": [1, 0], "further_charges_may_be_stable": true, "transition_levels": [{"charges": "+1/0", "rests_on": "a hydrogen-like model with r²SCAN's band mass", "above_valence_band_eV": 1.91, "below_conduction_band_eV": 0.06, "kind": "shallow donor"}], "formation_energy_with_fermi_level_at_valence_band_top_eV": {"+1": 0.83, "0": 2.73}, "formation_energy_with_fermi_level_in_mid_gap_eV": 1.81, "growth_for_these_energies": {"favours_the_defect": "most", "chemical_potentials_from_elements_at_0_K_eV": {"Ge": -0.05, "B": -0.96}, "in_equilibrium_with": ["solid GeP from the Materials Project"]}}, "bader_charges": {"method": "Bader's partition of r²SCAN's density in our DFT code, on VASP's structures and spins, in units of e. They are usually much smaller than formal charges.", "by_the_cell's_charge": {"+1": {"guest": 0.74, "atom_that_it_replaces": 0.67, "nearest_neighbours": [{"element": "P", "count": 4, "mean_charge": -0.85, "in_the_perfect_crystal": -0.67}]}}}, "second_code": {"method": "Our DFT code repeated the stable states in r²SCAN as single points on VASP's structures and spins, with its own PAW files and its own energies of the elements. It then searched each for a lower electronic state, with the spin free and the atoms held. The structures, the band edges, any change in a larger supercell and any hydrogen-like estimate are taken from the first calculation, so those aren't checked.", "formation_energy_from_the_elements_in_mid_gap": {"VASP_eV": 2.78, "dft_eV": 2.73, "difference_as_percent": -1.9}, "search_by_charge": {"+1": "It found no state more than 0.05 eV lower."}}}, "HSE06": {"method": {"name": "HSE06 supercell at one k-point, with the atoms relaxed from where r²SCAN left them after a search in PBEsol, and corrected for its size, with r²SCAN's changes of energy in a larger supercell of 128 atoms at four k-points", "program": "Our DFT code, after the semilocal runs in VASP 6.6.1, with our own scripts for the search, the relaxations and the size correction", "known_error": "As it's run here, 19 levels of single donors were 0.10 eV from measured ones on average, or 32% of their mean depth. It gave no value for 1 more, which may be the harder ones. The tests of the method as it's run here weren't blind: the calculation, and our rules for which values count, were refined after results on those cases had been seen, though nothing was fitted to them. With an earlier build of VASP, no larger supercell and the atoms held, a blind test missed our pass mark on 20 donors, whose depths were 0.13 eV from measured ones on average (59% of the mean depth)."}, "values": {"stable_charges": null, "transition_levels": null}}, "DD-RSH-CAM": {"method": {"name": "DD-RSH-CAM supercell at one k-point, with the atoms relaxed from where r²SCAN left them after a search in PBEsol, and corrected for its size, with r²SCAN's changes of energy in a larger supercell of 128 atoms at four k-points", "program": "Our DFT code, after the semilocal runs in VASP 6.6.1, with our own scripts for the search, the relaxations and the size correction", "known_error": "As it's run here, 20 levels of single donors were 0.15 eV from measured ones on average, or 50% of their mean depth, and mostly too deep. The tests of the method as it's run here weren't blind: the calculation, and our rules for which values count, were refined after results on those cases had been seen, though nothing was fitted to them. With an earlier build of VASP, no larger supercell and the atoms held, a blind test missed our pass mark on 17 donors, whose depths were 0.19 eV from measured ones on average (79% of the mean depth)."}, "values": {"stable_charges": null, "transition_levels": null}}}, "agreement": "This defect has settled charges or levels only in r²SCAN, so no other functional confirms them.", "formation_energy_from_the_elements_in_mid_gap": {"about": "The guest comes from its element at 0 K, and any atom that it replaces returns to its own, so no compound limits their chemical potentials. The Fermi level is in the middle of HSE06's gap, and each method has its own lowest charge there. The elements have r²SCAN's structures and magnetic orders in each method, but for weak moments and moves worth under 0.05 eV, and any change that r²SCAN found in a larger supercell is added in each. Unless it's noted otherwise, the r²SCAN and rev-vdW-DF2 values are VASP's, shifted by our DFT code's difference from it on single points in r²SCAN. The HSE06 value comes from the same code and supercells as its levels, with no dispersion forces. The rev-vdW-DF2 value comes from single points in VASP on r²SCAN's structures and spins, at each charge within 0.5 eV of the lowest in r²SCAN. HSE06's and rev-vdW-DF2's formation energies haven't been checked against measurements.", "r²SCAN": {"program": "VASP, shifted towards our DFT code", "charge": 1, "energy_eV": 2.73}, "HSE06": {"no_value": "It isn't settled in this method."}, "rev-vdW-DF2": {"program": "VASP, shifted towards our DFT code", "charge": 1, "energy_eV": 2.86}, "agreement": {"on_the_sign": "they agree", "spread_eV": 0.13, "spread_as_percent_of_the_mean_size": 5}}, "explaining_quantities": {"about": "These are for the first supercell, and the charges that came out stable, except those whose energy is only an estimate. Each functional relaxes from the last one's structure, and stops once it's predicted to gain under 8 meV more (16 in r²SCAN, after its first step), so distances may be a few hundredths of an Å off its own minimum, or still the last one's. One k-point can split bonds that should be equal, by as much as 6% for a soft centre in a narrow gap, and so a splitting of that size doesn't show a real distortion. A guest's move off its site may be false too. Orbitals are Kohn–Sham ones at the supercell's one k-point, which misses the band edges, and count from that functional's own valence-band top with no correction for the cell's charge, so they aren't transition levels. The nearest atoms needn't all be bonded.", "host_band_edges_on_r²SCAN's_structure_with_the_mean_potentials_aligned": {"r²SCAN": {"valence_band_top_eV": 0.0, "conduction_band_bottom_eV": 1.44}, "HSE06": {"valence_band_top_eV": -0.38, "conduction_band_bottom_eV": 1.58}}, "host_static_permittivity_in_r²SCAN_principal_values": [8.8, 8.8, 8.8], "r²SCAN": {"moments_and_shares": "within VASP's atomic spheres", "nearest_atoms_of_the_replaced_atom_Å": {"P": [1.96, 1.96, 1.97, 1.97]}, "by_charge": {"+1": {"nearest_atoms_Å": {"P": [2.19, 2.19, 2.2, 2.2]}, "guest_off_its_site_Å": 0.03, "largest_move_of_a_host_atom_Å": 0.24, "the_cell's_moment_μB": 0, "highest_filled_orbital": {"eV": -0.33, "percent_on_the_guest": 3}, "lowest_empty_orbital": {"eV": 1.81, "percent_on_the_guest": 11}}}}, "HSE06": {"moments_and_shares": "Hirshfeld's and Voronoi's, in our DFT code", "nearest_atoms_of_the_replaced_atom_Å": {"P": [1.96, 1.96, 1.97, 1.97]}, "by_charge": {"+1": {"is_settled": false, "no_atom_moved_in_this_functional": true, "nearest_atoms_Å": {"P": [2.19, 2.19, 2.2, 2.2]}, "guest_off_its_site_Å": 0.03, "largest_move_of_a_host_atom_Å": 0.24, "the_cell's_moment_μB": 0, "highest_filled_orbital": {"eV": -0.41, "percent_on_the_guest": 2}, "lowest_empty_orbital": {"eV": 2.36, "percent_on_the_guest": 4}}, "0": {"is_settled": false, "nearest_atoms_Å": {"P": [2.2, 2.2, 2.21, 2.21]}, "guest_off_its_site_Å": 0.01, "largest_move_of_a_host_atom_Å": 0.25, "the_cell's_moment_μB": 1, "moment_on_the_guest_μB": 0.04, "highest_filled_orbital": {"eV": 1.94, "percent_on_the_guest": 4}, "lowest_empty_orbital": {"eV": 2.39, "percent_on_the_guest": 4}}}}, "DD-RSH-CAM": {"moments_and_shares": "Hirshfeld's and Voronoi's, in our DFT code", "nearest_atoms_of_the_replaced_atom_Å": {"P": [1.96, 1.96, 1.97, 1.97]}, "by_charge": {"+1": {"is_settled": false, "no_atom_moved_in_this_functional": true, "nearest_atoms_Å": {"P": [2.19, 2.19, 2.2, 2.2]}, "guest_off_its_site_Å": 0.03, "largest_move_of_a_host_atom_Å": 0.24, "the_cell's_moment_μB": 0, "highest_filled_orbital": {"eV": -0.4, "percent_on_the_guest": 2}, "lowest_empty_orbital": {"eV": 2.35, "percent_on_the_guest": 4}}, "0": {"is_settled": false, "nearest_atoms_Å": {"P": [2.2, 2.2, 2.21, 2.21]}, "guest_off_its_site_Å": 0.01, "largest_move_of_a_host_atom_Å": 0.25, "the_cell's_moment_μB": 1, "moment_on_the_guest_μB": 0.04, "highest_filled_orbital": {"eV": 1.78, "percent_on_the_guest": 4}, "lowest_empty_orbital": {"eV": 2.38, "percent_on_the_guest": 4}}}}}, "structure": {"host": {"relaxed_in": "r²SCAN", "relaxed_by": "our DFT code", "cell": {"a": 4.536}, "sites": [["B", "4a", 0, 0, 0], ["P", "4c", 0.25, 0.25, 0.25]], "starting_structure": "a measured one from the Crystallography Open Database"}, "defect_in_r²SCAN": {"supercell_vectors_Å": [[-6.804, 0.0, 6.804], [0.0, 6.804, 6.804], [-6.804, 6.804, 0.0]], "the_16_nearest_atoms_from_the_guest_by_charge_Å": {"+1": [["P", 1.25, 1.26, 1.28], ["P", -1.25, -1.26, 1.28], ["P", 1.28, -1.28, -1.25], ["P", -1.28, 1.28, -1.25], ["B", 0.0, -2.3, -2.27], ["B", -2.3, 0.0, -2.27], ["B", 2.3, 0.0, -2.27], ["B", 0.0, 2.3, -2.27], ["B", 2.29, 2.29, 0.02], ["B", -2.29, -2.3, 0.02], ["B", -2.3, 2.3, 0.04], ["B", 2.3, -2.3, 0.04], ["B", -2.29, 0.01, 2.32], ["B", 2.29, -0.01, 2.32], ["B", -0.01, 2.29, 2.32], ["B", 0.01, -2.29, 2.32]]}}}, "notes": {"on all the methods": ["Charges from +1 to −1 were calculated, in a supercell of 54 atoms whose images lie 9.6 Å apart. There, at one mean-value k-point, away from Γ, VASP relaxed 18 defect structures with PBEsol, and then, with r²SCAN, the best at each charge that the defect held. A relaxation stops, often at its first step in the second functional, once it is predicted to gain under 4 meV more in the first or 8 meV in the second (16 after its first step), and that gain is counted. One that runs out of steps may have up to 50 meV left. The size correction (after Kumagai and Oba) uses a static permittivity of 8.8. Of the structures in PBEsol, 8 began from random distortions, at charges of +1 and 0. Where PBEsol left other forms near the best there, the lowest few were relaxed in r²SCAN too. That stage found no clearly lower state that is counted.", "Every value leaves out spin–orbit coupling, which in r²SCAN hardly changes the host's gap.", "The host was relaxed with its symmetry kept. On a coarser k-mesh that both codes took, VASP's gap with the supercell's PAW files differs from our DFT code's in HSE06 by −0.009 eV (−0.5%), and in DD-RSH-CAM by +0.012 eV (+0.6%).", "DD-RSH-CAM's share of exact exchange comes from the electronic permittivity in r²SCAN, and wasn't made self-consistent. Fitted to the screening in the random-phase approximation on r²SCAN's bands, its inverse range is 1.42 Å⁻¹.", "The search can still miss a lower structure. In 91 settled defects of a random sample, twelve further random starting structures at each charge that they held lowered the least energy at some Fermi level by over 0.1 eV in 11, in r²SCAN's first supercell. The median of those falls was 0.4 eV (17% of the gap), and the largest 1.9 eV. Counting unstable charges too, 27 of 424 states fell by over 0.1 eV. This record's values include no such further random structures.", "To scale any error here, 0.1 eV is 5.1% of this crystal's gap in HSE06. The tests and other runs of ours that the methods' notes cite mostly used earlier builds of the programs."], "on r²SCAN": ["Aligned by the mean electrostatic potential, HSE06's valence-band top lies 0.38 eV below r²SCAN's, and its conduction-band bottom 0.14 eV above r²SCAN's, whose gap is 1.44 eV with the supercell's settings. Unless it is said below, a deep level stays put while those edges move, so its depth changes by that edge's shift.", "With r²SCAN, VASP also relaxed the states that are stable or nearly so in a larger supercell, of 128 atoms whose images lie 12.8 Å apart, and corrected them likewise. That changed their energies by −0.12 eV at +1 and −0.19 eV at 0. In that cell they and the perfect crystal were last relaxed with four k-points in place of one, which by itself changed their energies by up to 0.01 eV, except that a state with a trapped or a widely spread carrier kept one, and takes that change from a state without it. The results include those changes, while the structures are the first cell's. Any other charge takes the change of the nearest one that was repeated. Counting from the valence-band top, the first cell alone gave (+1/0) shallow, about 0.055 eV from the conduction-band bottom by a hydrogen-like model. A still larger cell might move the formation energy by up to as much again, either way.", "The level (+1/0) is shallow: no deeper state of its electron was found by a search that began in PBEsol, and a hydrogen-like model with a calculated band mass of 0.31 free-electron masses binds it by roughly 0.055 eV.", "At a charge of +1, it has 4 P at 2.19 Å, where B had 4 P at 1.96 Å.", "At a charge of −1 the extra electrons spread widely from each of the search's usual starting structures that settled in PBEsol, whose conduction band lies too low. So four distorted starting structures were relaxed again at a k-point where that band lies 0.20 eV higher. None gave a settled structure with those electrons localised in the gap. A DX centre isn't ruled out.", "With the Fermi level at the valence-band top, the formation energy is 5.33 eV at a charge of −1. By these runs that charge is never stable, and in a larger cell the defect may not keep it.", "The chemical potentials rest on energies at 0 K in r²SCAN, by our DFT code, of the elements, the host and any competing phases, each relaxed within its symmetry and searched for lower magnetic states in small cells. Those phases were picked from lists of known and predicted crystals by earlier calculations and learned potentials' estimates, so one may have been missed. Unmeasured cells that seem to be only the host with a little of the guest weren't counted.", "The formation energy depends only on the difference between the two chemical potentials, and other pairs may give the same.", "Only the nearest neighbours are listed, so longer bonds may be left out."], "on HSE06": ["Our DFT code then relaxed the perfect cell and three of the defect's structures in HSE06, on the same lattice. The perfect cell's atoms hardly moved. The valence-band top is the perfect cell's highest level, moved by HSE06's step from its k-point to the true top, and the gap of 2.0 eV is HSE06's by our DFT code.", "At each structure's end our DFT code searched for a lower electronic state, with the net spin free. The atoms were held in that search, so it can miss a state that is lower only once they have moved. For the states that count it found none more than 0.03 eV lower.", "With r²SCAN, VASP also relaxed the states that are stable or nearly so in a larger supercell, of 128 atoms whose images lie 12.8 Å apart, and corrected them likewise. That changed their energies by −0.12 eV at +1 and −0.19 eV at 0. In that cell they and the perfect crystal were last relaxed with four k-points in place of one, which by itself changed their energies by up to 0.01 eV, except that a state with a trapped or a widely spread carrier kept one, and takes that change from a state without it. HSE06 wasn't run in that cell, and its energies at those charges are given the same changes. Any other charge takes the change of the nearest one that was repeated.", "Its levels in HSE06 aren't settled, since at a charge of 0 a carrier has a wide orbital, which in so small a cell gains up to 0.2 eV too much by exchange with itself.", "Counting from the valence-band top, the study from r²SCAN's energies, in the same gap, has (+1/0) shallow, about 0.055 eV from the conduction-band bottom by a hydrogen-like model.", "These further numbers aren't settled. By HSE06's own states, at +1, 0 and −1, (+1/0) lies 0.08 eV below the conduction-band bottom. The energy of so spread an electron depends on the cell. At its one k-point, the perfect crystal's lowest empty level lies 0.60 eV above the conduction-band bottom, and the electron gains up to 0.21 eV by exchange with itself."], "on DD-RSH-CAM": ["Our DFT code then relaxed the perfect cell and three of the defect's structures in DD-RSH-CAM, on the same lattice. The perfect cell's atoms hardly moved. The valence-band top is the perfect cell's highest level, moved by DD-RSH-CAM's step from its k-point to the true top, and the gap of 2.0 eV is DD-RSH-CAM's by our DFT code. DD-RSH-CAM's share of exact exchange falls from 100% at short range to 11% at long range, which is the inverse of the crystal's electronic permittivity, and is half way between at 0.3 Å.", "At each structure's end our DFT code searched for a lower electronic state, with the net spin free. The atoms were held in that search, so it can miss a state that is lower only once they have moved. For the states that count it found none more than 0.03 eV lower.", "With r²SCAN, VASP also relaxed the states that are stable or nearly so in a larger supercell, of 128 atoms whose images lie 12.8 Å apart, and corrected them likewise. That changed their energies by −0.12 eV at +1 and −0.19 eV at 0. In that cell they and the perfect crystal were last relaxed with four k-points in place of one, which by itself changed their energies by up to 0.01 eV, except that a state with a trapped or a widely spread carrier kept one, and takes that change from a state without it. DD-RSH-CAM wasn't run in that cell, and its energies at those charges are given the same changes. Any other charge takes the change of the nearest one that was repeated.", "Its levels in DD-RSH-CAM aren't settled, since at a charge of 0 a carrier has a wide orbital, which in so small a cell gains up to 0.2 eV too much by exchange with itself.", "Counting from the valence-band top, the study from r²SCAN's energies, in HSE06's gap of 2.0 eV, has (+1/0) shallow, about 0.055 eV from the conduction-band bottom by a hydrogen-like model.", "These further numbers aren't settled. By DD-RSH-CAM's own states, at +1, 0 and −1, (+1/0) lies 0.15 eV below the conduction-band bottom. The energy of so spread an electron depends on the cell. At its one k-point, the perfect crystal's lowest empty level lies 0.59 eV above the conduction-band bottom, and the electron gains up to 0.25 eV by exchange with itself."]}, "run_times": ["HSE06 single point, with a search for lower states, in our DFT code (54 atoms): 39 s on 8 vCPUs (AMD EPYC).", "HSE06 relaxation, with a search for lower states, in our DFT code, 4 runs (54 atoms): 28 to 92 s each on 8 vCPUs (AMD EPYC).", "HSE06 band edges of the host in our DFT code (2 atoms): 4 s on 16 vCPUs (AMD EPYC).", "DD-RSH-CAM single point, with a search for lower states, in our DFT code (54 atoms): 41 s on 8 vCPUs (AMD EPYC).", "DD-RSH-CAM relaxation, with a search for lower states, in our DFT code, 4 runs (54 atoms): 19 to 86 s each on 8 vCPUs (AMD EPYC).", "DD-RSH-CAM band edges of the host in our DFT code (2 atoms): 5 s on 16 vCPUs (AMD EPYC).", "r²SCAN single point, with a search for lower states, in our DFT code, 2 runs (54 atoms): 20 to 23 s each on 8 vCPUs (AMD EPYC).", "r²SCAN single point of a reference in our DFT code, 2 runs (2 to 12 atoms): 4 to 5 s each on 8 vCPUs (AMD EPYC)."]}